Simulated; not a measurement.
{"formula": "LaCu2Zn", "space_group": "R3m", "property": "electric field gradients and quadrupole couplings", "method": {"name": "r²SCAN", "program": "dft", "known_error": "In our tests on 74 crystals, 83 quadrupole couplings of various elements lay typically 10% from the measured ones, and within 25% four times in five, though small ones can be far off."}, "notes": ["The gradients are for atoms at rest. Vzz is the tensor's principal value of largest size. A coupling is the size of eQVzz/h, for the isotope's tabulated quadrupole moment Q (Stone, IAEA, INDC(NDS)-0833, 2021). A site's number counts its element's sites in the structure's order."], "caution": "Some of these results are doubtful; see the notes after them.", "structure": {"cell": {"a": 4.219, "c": 15.151}, "sites": [["La", "3a", 0, 0, 0], ["Cu", "3a", 0, 0, 0.1982], ["Cu", "3a", 0, 0, 0.5143], ["Zn", "3a", 0, 0, 0.8012]], "relaxed_in": "r²SCAN", "starting_structure": "a calculated one from the Alexandria database"}, "values": {"sites": {"La": {"Vzz_1e21_V_per_m2": -5.48, "asymmetry": 0.0, "isotope": "139La", "quadrupole_coupling_size_MHz": 27.3, "highest_NQR_line_MHz": 5.85}, "Cu1": {"Vzz_1e21_V_per_m2": 7.83, "asymmetry": 0.0, "Vzz_axis": "along c", "isotope": "63Cu", "quadrupole_coupling_size_MHz": 41.6, "highest_NQR_line_MHz": 20.8}, "Cu2": {"Vzz_1e21_V_per_m2": 4.57, "asymmetry": 0.0, "Vzz_axis": "along c", "isotope": "63Cu", "quadrupole_coupling_size_MHz": 24.3, "highest_NQR_line_MHz": 12.2}, "Zn": {"Vzz_1e21_V_per_m2": 4.83, "asymmetry": 0.0, "isotope": "67Zn", "quadrupole_coupling_size_MHz": 14.2, "highest_NQR_line_MHz": 4.27}}}, "ground_state": {"method": "r²SCAN", "program": "dft", "energy_above_hull_meV_per_atom": 61, "magnetic_order": "none"}, "notes_on_the_results": {"notes": ["By Löwdin's projections, Cu1's d orbitals hold 9.75 electrons, and dxy + dx²−y² − (dxz + dyz)/2 − dz² is +0.01, with z along the axis of Vzz; Cu2's d orbitals hold 9.78 electrons, and dxy + dx²−y² − (dxz + dyz)/2 − dz² is −0.02, with z along the axis of Vzz. These counts move charge from anions to cations, so they compare only between sites with like neighbours, and to about 0.03 electron. A positive imbalance makes Vzz more positive, but uneven p orbitals, which aren't counted, often outweigh it.", "At La and Zn, a coarser mesh of k-points may change the gradient by up to a quarter, or by 0.04 × 10²¹ V/m² where it is small.", "The remaining notes are on the crystal's structure and ground state.", "Another structure of this formula, one built by analogy with a form of LaMgCu₂, in space group P6_3/mmc, lies 44 meV per atom below the crystal."]}, "run_times": {"this_property": ["r²SCAN single point with electric field gradients (4 atoms, 15,680 k-points): 60 s on 16 vCPUs (Intel Xeon).", "r²SCAN single point with electric field gradients (4 atoms, 5,600 k-points): 2.2 min on 4 vCPUs (Intel Xeon).", "r²SCAN single point (4 atoms, 3,125 k-points): 70 s on 4 vCPUs (Intel Xeon).", "Together these used 29 vCPU-minutes."]}}